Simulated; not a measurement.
{"formula": "Sr2RuTaO6", "space_group": "C2/m", "property": "plasma frequency and Fermi velocity", "method": {"name": "r²SCAN", "program": "The DFT code and BoltzTraP2 26.3.1", "known_error": "In our tests on 28 metals, its plasma frequencies missed the measured ones by 13% in the median and were mostly too high, most of all in the magnets Fe and FeSn, at 1.7 and 2.6 times the measured."}, "notes": ["BoltzTraP2 interpolated the bands from 476 irreducible k-points. The sums over the Fermi surface are at 300 K, without spin–orbit coupling. The plasma frequency is Drude's, unscreened. All electrons are taken to have one mean free path λ, which isn't calculated. Correlations that make electrons heavier are left out.", "These are the figures of the magnetic order that is given, and can change much with that order.", "The remaining notes are on the crystal's structure and ground state.", "Without a U, r²SCAN can turn an insulating oxide or halide with moments into a metal.", "The magnetic orders were compared without spin–orbit coupling, which is strong on Ru, and can change which is lowest.", "r²SCAN can give a metal moments that are too large, or that the real one lacks, and can choose the wrong order."], "values": {"plasma_frequency_eV": 1.71, "rms_fermi_velocity_1e5_m_per_s": 2.29, "resistivity_times_mean_free_path_1e-16_ohm_m2": 41.1, "lowest_plasma_frequency_eV": 1.59, "highest_plasma_frequency_eV": 1.82, "resistivity_times_mean_free_path_along_best_axis_1e-16_ohm_m2": 35.9, "resistivity_times_mean_free_path_along_worst_axis_1e-16_ohm_m2": 47.2, "spin_polarisation_of_current_percent": -100}, "structure": {"cell": {"a": 9.75, "b": 5.601, "c": 5.684, "beta": 125.83}, "sites": [["Sr", "4i", 0.252, 0, 0.7495], ["Ru", "2a", 0, 0, 0], ["Ta", "2d", 0, 0.5, 0.5], ["O", "4i", 0.2524, 0, 0.203], ["O", "8j", 0.0255, 0.2526, 0.2803]], "relaxed_in": "r²SCAN", "starting_structure": "a calculated one, made by putting other elements into a structure from the Materials Project or the Crystallography Open Database and relaxing it with the learned potential PET-OMat"}, "ground_state": {"method": "r²SCAN", "program": "dft", "energy_above_hull_meV_per_atom": 15, "magnetic_order": "ferromagnetic"}, "notes_on_the_results": {"notes": ["The plasma frequency is 1.82 eV along b, 1.70 at 7° from the normal to the ab plane and 1.59 at 7° from a, with a root mean square of 1.71.", "The resistivity times λ is 35.9 × 10⁻¹⁶ Ω m² along b, 41.6 at 15° from the normal to the ab plane and 47.2 at 15° from a, with a harmonic mean of 41.1.", "The mean plasma frequency is 0.00 eV for the majority spin and 1.71 eV for the minority spin, which add in squares. In these sums the two spins have 0.00 and 0.27 states per eV and atom. With one relaxation time, the current's spin polarisation is 100%, in favour of the minority spin."]}, "run_times": {"this_property": ["r²SCAN single point with band energies, 3 runs (10 atoms, 800 k-points, spin-polarised): from 23 s (bands at 163 k-points) to 43 s (bands at 320 k-points) on 16 vCPUs (AMD EPYC), summing to 94 s.", "BoltzTraP2, band interpolation and Boltzmann transport, 2 runs (10 atoms, 4 bands): 3 s (163 irreducible k-points) and 3 s (476 irreducible k-points) on 4 vCPUs (AMD EPYC).", "Together these used 25 vCPU-minutes."]}}